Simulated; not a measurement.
{"formula": "Zr6IrSn", "space_group": "Pm-3", "property": "orbital make-up of the electronic states", "method": {"name": "r²SCAN, with Löwdin's projections of the states", "program": "our DFT code", "known_error": "In our tests on 61 crystals, our DFT code and VASP agreed within 0.05 eV on a centre and 1 point on a share nine times in ten, but another choice of orbitals often changes a share by 10 to 60% of itself, and typically moves a centre by 0.1 eV, or by 0.3 for an early metal's d and 0.7 for a metal's p."}, "notes": ["Our DFT code projects the states on free atoms' orbitals, made orthogonal by Löwdin's method, and our own script averages over energy, so counts and shares are approximate.", "A shell's centre is the mean energy of the middle 80% of its filled states, over all its element's atoms, and its marks are the means around their 10% and 90% points. Its count includes its share of the bonds, so a formally empty shell has one too.", "Energies are from the Fermi level, and states are counted down to −12 eV, or −17 for Zr 4d, Sn 5s and Sn 5p. A shell may have gaps between its marks, so its centre is a mean and needn't be a level. Weight in a distant band can pull a mark far out, and the centre too.", "Densities of states are of both spins, and are converged to about 5%, except beside narrow peaks and in dips. Those at the Fermi level are averaged over about 0.1 eV, so beside a steep edge they take in its tail.", "The rest of the states lies in shells that aren't named, such as most elements' outer s, or in no orbital, as between the atoms. Most metals' empty p shells aren't projected on, so their neighbours' counts and shares take in part of that weight.", "These states are calculated without spin–orbit coupling, which would split Ir 5d and Sn 5p."], "caution": "The crystal's structure or ground state is in some doubt; see the notes after the results.", "structure": {"cell": {"a": 5.512}, "sites": [["Zr", "6f", 0.2393, 0, 0.5], ["Ir", "1a", 0, 0, 0], ["Sn", "1b", 0.5, 0.5, 0.5]], "relaxed_in": "r²SCAN", "starting_structure": "a calculated one from the Alexandria database"}, "values": {"filled_shells": {"Zr 4d": {"electrons_per_atom": 3.1, "centre_eV": -1.44, "lower_mark_eV": -3.6, "upper_mark_eV": -0.2}, "Ir 5d": {"electrons_per_atom": 7.9, "centre_eV": -2.5, "lower_mark_eV": -3.3, "upper_mark_eV": -1.0}, "Sn 5s": {"electrons_per_atom": 1.3, "centre_eV": -8.18, "lower_mark_eV": -8.5, "upper_mark_eV": -5.9}, "Sn 5p": {"electrons_per_atom": 3.0, "centre_eV": -2.91, "lower_mark_eV": -4.1, "upper_mark_eV": -1.2}}, "states_at_the_fermi_level_per_eV_per_atom": 1.23, "mean_states_per_eV_per_atom_in_ranges_from_the_fermi_level": {"−1.5 to 0 eV": 1.22, "−0.3 to 0 eV": 1.28, "0 to 0.3 eV": 0.86, "0 to 1.5 eV": 0.87}, "shares_at_the_fermi_level_percent": {"Zr 4d": 82, "Ir 5d": 4, "Sn 5p": 2, "the rest": 11}, "states_at_the_fermi_level_per_eV_per_atom_of_its_element": {"Zr 4d": 1.35, "Ir 5d": 0.44, "Sn 5s": 0.046, "Sn 5p": 0.18}}, "ground_state": {"method": "r²SCAN", "program": "our DFT code", "energy_above_hull_meV_per_atom": 74, "magnetic_order": "ferromagnetic", "kind_of_order_is_decided_in_this_method": false}, "notes_on_the_results": {"notes": ["Within 1.5 eV of the Fermi level the density of states, per eV and atom and averaged over about 0.1 eV, is highest (1.57) at −0.55 eV. It stays above half of that from −1.43 to +0.18 eV. Within 1.5 eV of the Fermi level it is lowest (0.42) at +0.35 eV.", "The remaining notes are on the crystal's structure and ground state.", "The magnetic order is undecided, since the lowest states are too close to rank with confidence. DFT often gives a metal weak moments that the real one lacks, so this one's may not be real."]}, "run_times": {"this_property": ["Our DFT code, r²SCAN single point with density of states (8 atoms, 7×7×7 k-mesh, 12×12×12 k-mesh for the density of states, spin-polarised): 29 s on 16 vCPUs (AMD EPYC)."]}}